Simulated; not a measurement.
{"formula": "Cu2MgSiTe4", "space_group": "I-42m", "property": "point defect", "of": {"defect": "Cu vacancy"}, "method": {"name": "r²SCAN+rVV10 supercell at one k-point, searched from several starting structures in PBEsol, corrected for its size, and set against HSE06's band edges", "program": "VASP 6.6.1, with our DFT code for the band edges and the permittivity, and pydefect 0.10.1 for the correction", "known_error": "This sort of defect wasn't checked systematically, but donors' levels deeper than 0.1 eV were 0.4 eV from measured ones on average, and anion vacancies' 0.6 eV; formation energies were 0.5 eV off for Schottky and Frenkel pairs, nearly all in halides, and a like calculation of neutral oxygen vacancies was 0.8 eV off."}, "notes": ["Charges from +1 to −1 were calculated, in a supercell of 48 atoms whose images lie 11.3 Å apart. There, at one mean-value k-point, away from Γ, VASP relaxed six defect structures with PBEsol, and then, with r²SCAN+rVV10, the best at each charge that the defect held. A relaxation stops, often at its first step in the second functional, once it is predicted to gain under 4 meV more in the first or 8 meV in the second, and that gain is counted. One that runs out of steps may have up to 50 meV left. The size correction (after Kumagai and Oba) uses a static permittivity of 10.5 to 11.1 by axis.", "The remaining notes are on the crystal's structure and ground state.", "r²SCAN+rVV10 puts Cu's and Ag's filled d levels too high, so such a compound's gap is typically 0.6 to 1.1 eV too narrow, and can close.", "With spin–orbit coupling a gap in r²SCAN+rVV10 is usually too narrow, so it needn't be nearer the real one than the gap without."], "structure": {"cell": {"a": 6.11, "c": 11.741}, "sites": [["Cu", "4d", 0, 0.5, 0.25], ["Mg", "2a", 0, 0, 0], ["Si", "2b", 0, 0, 0.5], ["Te", "8i", 0.232, 0.232, 0.3667]], "relaxed_in": "r²SCAN+rVV10", "starting_structure": "a calculated one, made by putting other elements into a structure from the Materials Project or the Crystallography Open Database and relaxing it with the learned potential PET-OMat"}, "values": {"host_band_gap_eV": 1.56, "stable_charges": [0, -1], "transition_levels": [{"charges": "0/-1", "above_valence_band_eV": 0.07, "below_conduction_band_eV": 1.49, "kind": "shallow acceptor"}], "formation_energy_with_fermi_level_at_valence_band_top_eV": {"0": 0.59, "-1": 0.66}, "formation_energy_with_fermi_level_in_mid_gap_eV": -0.12, "growth_for_these_energies": {"favours_the_defect": "most", "chemical_potentials_from_elements_at_0_K_eV": {"Cu": -0.1}, "in_equilibrium_with": ["the phases into which the crystal would decompose, in its place", "solid Cu₄Si from our own calculations", "solid Si₂Te₃ from our own calculations", "solid Cu₃SiTe₄ from Alexandria"]}}, "ground_state": {"method": "r²SCAN+rVV10", "program": "our DFT code", "energy_above_hull_meV_per_atom": 25, "magnetic_order": "none"}, "notes_on_the_results": {"notes": ["Aligned by the mean electrostatic potential, HSE06's valence-band top lies 0.45 eV below r²SCAN+rVV10's, and its conduction-band bottom 0.09 eV above r²SCAN+rVV10's, whose gap is 1.02 eV with the supercell's settings. These values leave out spin–orbit coupling, which narrows the ground state's gap by 0.15 eV. Unless it is said below, a deep level stays put while those edges move, so its depth changes by that edge's shift.", "The level (0/−1) is shallow: no deeper state of its hole was found by a search that began in PBEsol, and a hydrogen-like model with a calculated band mass of 0.58 free-electron masses binds it by roughly 0.07 eV.", "At a charge of −1, its 4 nearest Te (at first 2.56 Å away) move about 0.15 Å inwards.", "These energies put the crystal 25 meV per atom above its competing phases of other formulas, which is within the functional's error, so it is taken as level with them, which narrows the chemical potentials' range or fixes them.", "With the Fermi level less than 0.90 eV below the conduction-band bottom its energy is below zero, so it would form until it had pushed the Fermi level back."]}, "run_times": {"this_property": ["Our DFT code, r²SCAN single point, 2 runs (8 atoms): 13 s (75 k-points) and 15 s (200 k-points) on 4 vCPUs (Intel Xeon).", "Our DFT code, r²SCAN single point with band energies, 3 runs (8 atoms): from 6 s (75 k-points, bands at 14 k-points) to 10 s (75 k-points, bands at 49 k-points) on 4 vCPUs, summing to 24 s.", "Our DFT code, HSE06 single point with band energies (8 atoms, 75 k-points, bands at 4 k-points): 74 s on 16 vCPUs (AMD EPYC).", "Our DFT code, r²SCAN DFPT Γ-point phonons, permittivity and Born charges with their ground state (8 atoms, 5×5×5 k-mesh, further k-points of its own for the field's response): 60 s on 16 vCPUs (AMD EPYC).", "pydefect, finite-size charge corrections, 5 runs: 2 s each on 4 vCPUs (AMD EPYC), summing to 10 s.", "Its runs, timed or not, include those on the perfect crystal, and any on an element, but not those behind its hull of competing phases."]}}